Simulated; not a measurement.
{"formula": "CuGa3As2Se2", "space_group": "P-4m2", "property": "point defect", "of": {"defect": "Cu on Ga's site", "site": ["Ga", "1d", 0, 0, 0.5]}, "method": {"name": "r²SCAN supercell at one k-point, searched from several starting structures in PBEsol, corrected for its size, and set against HSE06's band edges", "program": "VASP 6.6.1, with our DFT code for the band edges and the permittivity, and pydefect 0.10.1 for the correction", "known_error": "This sort of defect wasn't checked systematically, but donors' levels deeper than 0.1 eV were 0.4 eV from measured ones on average, and anion vacancies' 0.6 eV; formation energies were 0.5 eV off for Schottky and Frenkel pairs, nearly all in halides, and a like calculation of neutral oxygen vacancies was 0.8 eV off."}, "notes": ["Only the nearest neighbours are listed, so longer bonds may be left out.", "The remaining notes are on the crystal's structure and ground state.", "r²SCAN puts Cu's and Ag's filled d levels too high, so such a compound's gap is typically 0.6 to 1.1 eV too narrow, and can close."], "caution": "Some of these results are doubtful; see the notes after them.", "structure": {"cell": {"a": 3.976, "c": 11.282}, "sites": [["Cu", "1a", 0, 0, 0], ["Ga", "1d", 0, 0, 0.5], ["Ga", "2f", 0.5, 0.5, 0.2484], ["As", "2g", 0, 0.5, 0.3737], ["Se", "2g", 0, 0.5, 0.8801]], "relaxed_in": "r²SCAN", "starting_structure": "a calculated one, made by putting other elements into a structure from the Materials Project or the Crystallography Open Database and relaxing it with the learned potential PET-OMat"}, "values": {"host_band_gap_eV": 0.97, "stable_charges": [0, -1, -2], "further_charges_may_be_stable": true, "transition_levels": [{"charges": "0/-1", "above_valence_band_eV": 0.05, "below_conduction_band_eV": 0.92, "kind": "shallow acceptor"}, {"charges": "-1/-2", "above_valence_band_eV": 0.2, "below_conduction_band_eV": 0.77, "kind": "shallow acceptor"}], "formation_energy_with_fermi_level_at_valence_band_top_eV": {"0": 1.3, "-1": 1.35, "-2": 1.55}, "formation_energy_with_fermi_level_in_mid_gap_eV": 0.58, "growth_for_these_energies": {"favours_the_defect": "most", "chemical_potentials_from_elements_at_0_K_eV": {"Cu": 0.0, "Ga": -0.91}, "in_equilibrium_with": ["the phases into which the crystal would decompose, in its place", "elemental As", "elemental Cu", "solid CuGaSe₂ from the Materials Project"]}, "opposite_growth": {"chemical_potentials_from_elements_at_0_K_eV": {"Cu": 0.0, "Ga": -0.47}, "in_equilibrium_with": ["the phases into which the crystal would decompose, in its place", "solid GaAs from the Materials Project", "solid GaSe from the Materials Project"], "adds_to_formation_energy_eV": 0.43}}, "ground_state": {"method": "r²SCAN", "program": "our DFT code", "energy_above_hull_meV_per_atom": 9, "magnetic_order": "none"}, "notes_on_the_results": {"notes": ["Charges from 0 to −4 were calculated, in a supercell of 64 atoms whose images lie 11.2 Å apart. There, at one mean-value k-point, away from Γ, VASP relaxed 13 defect structures with PBEsol, and then, with r²SCAN, the best at each charge that the defect held. A relaxation stops, often at its first step in the second functional, once it is predicted to gain under 4 meV more in the first or 8 meV in the second, and that gain is counted. One that runs out of steps may have up to 50 meV left. The size correction (after Kumagai and Oba) uses a static permittivity of 11.5 to 12.3 by axis, from our DFT code's perturbation theory with r²SCAN. That functional gives this crystal a direct gap of only 0.30 eV, so the permittivity is a rough one, from a coarse k-mesh that avoids the points of high symmetry. Of two sites it is on the one that is lowest at a charge of −2, by 0.24 eV in PBEsol. Its other charges were started only there, and on another site its levels may differ.", "Aligned by the mean electrostatic potential, HSE06's valence-band top lies 0.48 eV below r²SCAN's, and its conduction-band bottom 0.21 eV above r²SCAN's, whose gap is 0.29 eV with the supercell's settings. Unless it is said below, a deep level stays put while those edges move, so its depth changes by that edge's shift.", "The level (0/−1) is shallow: no deeper state of its hole was found by a search that began in PBEsol, and a hydrogen-like model with a calculated band mass of 0.53 free-electron masses binds it by roughly 0.05 eV. The level (−1/−2) is shallow: no deeper state of its hole was found by a search that began in PBEsol, and a hydrogen-like model with a calculated band mass of 0.53 free-electron masses binds it by roughly 0.2 eV.", "At a charge of −2, it has 4 As at 2.35 Å, where Ga had 4 As at 2.45 Å.", "These energies put the crystal 9 meV per atom above its competing phases of other formulas, which is within the functional's error, so it is taken as level with them, which narrows the chemical potentials' range or fixes them.", "Where Cu has a partly filled d or f shell, its levels are less sure, since r²SCAN misplaces such a shell. No run was made at a positive charge, since the search stops where PBEsol shows no level of the defect's own for more holes, so such a state isn't ruled out.", "With the Fermi level less than 0.20 eV below the conduction-band bottom its energy is below zero, so it would form until it had pushed the Fermi level back."]}, "run_times": {"this_property": ["Our DFT code, r²SCAN single point (8 atoms, 50 k-points): 9 s on 4 vCPUs (AMD EPYC).", "Our DFT code, HSE06 single point with band energies, 2 runs (8 atoms, 147 k-points): 71 s (bands at 2 k-points) and 2.4 min (bands at 5 k-points) on 16 vCPUs (AMD EPYC).", "Our DFT code, HSE06 single point (8 atoms, 147 k-points): 47 s on 16 vCPUs (AMD EPYC).", "Our DFT code, r²SCAN single point with band energies (8 atoms, 150 k-points, bands at 4 k-points): 14 s on 4 vCPUs (AMD EPYC).", "Our DFT code, r²SCAN DFPT permittivity and Born charges with their ground state (8 atoms, 50 k-points): 4.5 min on 4 vCPUs (AMD EPYC).", "Our DFT code, r²SCAN DFPT Γ-point phonons with their ground state (8 atoms, 50 k-points): 24 min on 4 vCPUs (AMD EPYC).", "pydefect, finite-size charge corrections, 11 runs: 2 to 3 s each on 4 vCPUs (AMD EPYC), summing to 23 s.", "Its runs, timed or not, include those on the perfect crystal, and any on an element, but not those behind its hull of competing phases."]}}